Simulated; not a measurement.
{"material": "amorphous Al₅₇Y₂₃Si₂₀ oxynitride with 10% N", "family": "silicate glasses and oxynitrides", "design": {"base": "Al", "second": "Y", "second_percent": 23, "third": "Si", "third_percent": 20, "fourth": null, "fourth_percent": 0, "nitrogen": 10}, "nominal_atomic_percent": {"Al": 22.58, "N": 6.04, "O": 54.34, "Si": 7.92, "Y": 9.11}, "method": "One cell of this glass, which learned potentials quenched from the melt and DFT then relaxed. One cell's values scatter about the glass's. Springs kept the hot anions from pairing. So fast a quench leaves more disorder than a real glass has, and the composition may really crystallise or unmix. VASP then calculated the cells in r²SCAN+rVV10 at one k-point, without spin. A cell counts as relaxed if no force is over 0.15 eV/Å. A learned potential proposes how the ions follow a strain or a field, and directions in which it slides are pinned. That can leave one cell's modulus a fifth too high. The moduli are Voigt's averages, an upper bound. Neighbours are counted within 1.32 times the cation's usual distance to its three nearest anions, and their means are over the cations. The mean bond length averages each kind of bond's median. The formation energy is from the elements' crystals and molecules, whose runs had their own cutoff and k-meshes, with no correction. The electrons' responses are plain r²SCAN's. The spectrum is of independent electrons on a finer mesh, with the empty bands raised by HSE06's shift. Tauc's line is fitted where α is 30,000 to 200,000 per cm, and no gap is given where it ends well below the cells' lowest transitions. The index is at 633 nm, from ε∞ in a finite field, with that spectrum's dispersion.", "check_against_measurements": {"summary": "Against measurements on dense films and bulk glasses of oxides and oxynitrides, this method's mean error, and its root-mean-square error in a change, were: density 1% low and 5% (45 cases); Young's modulus 18% low and 21% (29 cases); index 1% high and 3% (34 cases); dielectric constant κ 3% low and 37% (76 cases); Tauc gap 13% low and 23% (31 cases, and 1 with no value). Over amorphous materials of all sorts, they were 1% high and 2% for 50 bond lengths, and 1% high and 13% for 53 coordination numbers. No formation energy or thermal conductivity was compared.", "properties": {"density": {"bar": "met", "least_change_taken_as_resolved": "12%"}, "Young's modulus": {"bar": "missed, with an error in a change of 21% (23% among films), against a bar of 11% and 64% for predicting no change", "least_change_taken_as_resolved": "26%"}, "refractive index": {"bar": "missed, with an error in a change of 4.1% among films, against a bar of 3.5% and 19% for predicting no change", "least_change_taken_as_resolved": "7%"}, "dielectric constant κ": {"bar": "missed, with an error in a change of 37% (45% among films), against a bar of 15% and 90% for predicting no change", "least_change_taken_as_resolved": "45%"}, "Tauc gap": {"bar": "missed, with an error in a change of 23%, against a bar of 9% and 39% for predicting no change", "least_change_taken_as_resolved": "26%"}, "mean bond length": {"bar": "missed, with an error in a change of 2.7% among films, against a bar of 2% and 22% for predicting no change", "least_change_taken_as_resolved": "4%"}, "mean coordination number": {"bar": "missed, with an error in a change of 13% (15% among films), against a bar of 10% and 69% for predicting no change", "least_change_taken_as_resolved": "17%"}}}, "atoms_in_the_cell": {"Al": 23, "N": 6, "O": 55, "Si": 8, "Y": 9}, "density_g_per_cm3": 3.547, "youngs_modulus_gpa": 139.3, "mean_coordination": 4.775, "mean_bond_length_angstrom": 1.943, "formation_energy_ev_per_atom": -3.105, "static_dielectric_constant": 8.87, "refractive_index": 1.768, "tauc_gap_ev": 5.266, "bulk_modulus_gpa": 108.699, "shear_modulus_gpa": 54.143, "electronic_dielectric_constant": 3.062, "hse06_gap_between_levels_at_gamma_ev": 4.041, "failures": [], "structure_from_the_learned_potential": {"cubic_cell_side_angstrom": 10.703, "positions_angstrom": {"Al": [[9.52, 0.613, 0.607], [8.169, 7.348, 9.533], [2.464, 6.083, 10.688], [10.584, 2.751, 3.602], [0.539, 3.097, 0.283], [5.65, 2.548, 5.116], [4.797, 0.826, 2.747], [5.908, 0.92, 10.673], [1.236, 8.491, 4.994], [1.474, 7.365, 8.518], [3.282, 7.264, 3.038], [1.486, 4.769, 2.129], [2.64, 10.058, 3.123], [3.602, 7.22, 6.303], [3.614, 0.341, 5.628], [8.775, 2.591, 9.728], [8.014, 0.838, 6.258], [2.874, 0.849, 0.127], [5.611, 8.926, 1.966], [5.299, 7.437, 10.122], [0.603, 0.314, 5.704], [0.996, 2.465, 8.391], [9.618, 8.008, 6.61]], "N": [[8.106, 7.688, 5.352], [3.106, 0.725, 1.966], [9.062, 0.731, 9.498], [2.647, 8.286, 7.482], [3.702, 5.45, 6.651], [2.112, 10.39, 4.963]], "O": [[10.417, 3.32, 9.231], [7.988, 9.049, 9.755], [4.738, 6.308, 3.057], [3.891, 8.804, 2.454], [4.647, 10.521, 4.268], [6.284, 1.063, 6.157], [10.438, 0.964, 4.134], [10.482, 9.484, 5.819], [8.986, 3.468, 3.635], [6.341, 3.468, 6.58], [8.12, 0.063, 4.707], [8.689, 0.629, 2.178], [5.457, 4.039, 1.791], [4.458, 3.972, 8.828], [2.266, 3.387, 7.611], [5.993, 1.914, 3.473], [7.722, 3.625, 8.695], [1.32, 8.802, 3.141], [4.09, 10.573, 7.291], [2.159, 6.502, 1.861], [9.315, 9.029, 3.156], [5.052, 4.103, 4.438], [0.781, 3.08, 2.141], [8.065, 10.111, 7.285], [0.71, 1.063, 7.325], [10.683, 8.232, 8.177], [6.416, 0.4, 9.058], [6.972, 2.331, 0.088], [8.523, 7.149, 7.83], [1.606, 4.55, 0.361], [2.99, 4.36, 3.06], [0.179, 7.062, 5.569], [6.192, 7.877, 0.795], [8.455, 4.865, 6.35], [8.011, 4.724, 0.974], [0.045, 10.081, 0.544], [4.216, 6.122, 10.558], [4.361, 1.503, 10.131], [8.295, 6.591, 2.878], [9.187, 6.953, 0.298], [10.442, 5.65, 2.209], [8.821, 2.272, 6.679], [2.763, 7.451, 4.745], [5.263, 7.81, 6.269], [4.764, 8.771, 9.182], [1.491, 1.797, 10.095], [5.803, 10.688, 1.471], [0.665, 3.869, 4.733], [6.688, 8.753, 3.362], [6.588, 6.443, 9.3], [9.582, 2.422, 0.669], [1.54, 7.595, 10.284], [3.977, 2.087, 5.783], [2.17, 5.714, 8.838], [2.603, 10.238, 9.493]], "Si": [[9.205, 10.642, 3.544], [3.538, 9.409, 8.378], [4.625, 4.715, 2.996], [3.212, 4.711, 8.052], [8.945, 5.888, 1.513], [7.874, 10.38, 8.899], [7.906, 3.543, 7.069], [8.086, 7.989, 3.714]], "Y": [[0.368, 8.057, 1.359], [9.707, 5.427, 4.67], [0.389, 10.174, 9.024], [6.284, 9.469, 5.464], [5.002, 1.899, 7.965], [2.813, 3.948, 5.288], [5.943, 4.525, 10.406], [7.548, 2.838, 2.181], [6.761, 6.331, 6.838]]}}, "structure_relaxed_by_dft": {"cubic_cell_side_angstrom": 10.69, "positions_angstrom": {"Al": [[9.512, 0.61, 0.601], [8.162, 7.337, 9.515], [2.456, 6.08, 10.682], [10.569, 2.75, 3.6], [0.54, 3.097, 0.283], [5.642, 2.546, 5.113], [4.787, 0.821, 2.745], [5.908, 0.914, 10.657], [1.228, 8.485, 4.984], [1.456, 7.338, 8.506], [3.273, 7.257, 3.038], [1.478, 4.766, 2.134], [2.625, 10.048, 3.117], [3.596, 7.219, 6.302], [3.607, 0.338, 5.62], [8.761, 2.597, 9.723], [8.005, 0.832, 6.253], [2.873, 0.855, 0.134], [5.601, 8.911, 1.963], [5.296, 7.423, 10.113], [0.605, 0.31, 5.695], [0.991, 2.467, 8.381], [9.594, 7.995, 6.598]], "N": [[8.103, 7.666, 5.332], [3.1, 0.718, 1.967], [9.056, 0.736, 9.48], [2.635, 8.279, 7.487], [3.704, 5.451, 6.652], [2.108, 10.361, 4.953]], "O": [[10.4, 3.33, 9.217], [7.983, 9.037, 9.744], [4.735, 6.31, 3.056], [3.882, 8.794, 2.446], [4.648, 10.506, 4.269], [6.275, 1.07, 6.153], [10.429, 0.963, 4.125], [10.46, 9.474, 5.814], [8.969, 3.463, 3.642], [6.337, 3.48, 6.565], [8.116, 0.068, 4.699], [8.679, 0.625, 2.169], [5.459, 4.031, 1.787], [4.453, 3.965, 8.828], [2.271, 3.378, 7.604], [5.979, 1.909, 3.474], [7.702, 3.623, 8.693], [1.312, 8.786, 3.134], [4.077, 10.564, 7.287], [2.154, 6.498, 1.861], [9.305, 9.01, 3.144], [5.056, 4.106, 4.434], [0.776, 3.08, 2.139], [8.064, 10.089, 7.273], [0.717, 1.062, 7.312], [10.654, 8.206, 8.166], [6.41, 0.399, 9.037], [6.977, 2.32, 0.088], [8.493, 7.149, 7.809], [1.599, 4.55, 0.364], [2.988, 4.36, 3.047], [0.185, 7.052, 5.563], [6.193, 7.855, 0.799], [8.463, 4.864, 6.356], [8.012, 4.705, 0.956], [0.056, 10.073, 0.535], [4.209, 6.115, 10.547], [4.361, 1.505, 10.122], [8.273, 6.583, 2.852], [9.188, 6.94, 0.281], [10.43, 5.641, 2.21], [8.812, 2.265, 6.683], [2.757, 7.443, 4.742], [5.257, 7.808, 6.269], [4.761, 8.763, 9.183], [1.496, 1.805, 10.076], [5.793, 10.669, 1.465], [0.672, 3.873, 4.722], [6.676, 8.744, 3.355], [6.578, 6.433, 9.283], [9.575, 2.417, 0.667], [1.537, 7.589, 10.271], [3.966, 2.086, 5.767], [2.16, 5.701, 8.835], [2.601, 10.228, 9.497]], "Si": [[9.196, 10.627, 3.535], [3.53, 9.4, 8.376], [4.626, 4.715, 2.989], [3.212, 4.704, 8.046], [8.939, 5.876, 1.499], [7.873, 10.369, 8.888], [7.901, 3.541, 7.067], [8.071, 7.975, 3.7]], "Y": [[0.36, 8.054, 1.356], [9.69, 5.426, 4.668], [0.398, 10.152, 8.997], [6.276, 9.461, 5.459], [4.985, 1.901, 7.956], [2.814, 3.954, 5.277], [5.943, 4.514, 10.394], [7.534, 2.832, 2.184], [6.741, 6.312, 6.83]]}}, "run_times": ["melt and quench on the learned potential PET-MAD-S 1.6 (with VASP's single points, to correct its pressure), 6 runs (101 atoms): 5,974 to 10,337 s each on 4 vCPUs (AMD EPYC).", "r²SCAN+rVV10 relaxation in VASP, 6 runs (101 atoms): 257 to 707 s each on 16 vCPUs (AMD EPYC, Intel Xeon).", "r²SCAN response to a field in VASP, 4 runs (101 atoms): 917 to 1,513 s each on 16 vCPUs (AMD EPYC, Intel Xeon).", "r²SCAN+rVV10 force constants in VASP, 4 runs (101 atoms): 419 to 856 s each on 16 vCPUs (AMD EPYC, Intel Xeon).", "r²SCAN+rVV10 elastic constants in VASP, 6 runs (101 atoms): 829 to 1,593 s each on 16 vCPUs (AMD EPYC, Intel Xeon).", "HSE06 levels in VASP, 4 runs (101 atoms): 147 to 247 s each on 16 vCPUs (AMD EPYC, Intel Xeon).", "r²SCAN optical spectrum in VASP, 4 runs (101 atoms): 618 to 956 s each on 16 vCPUs (AMD EPYC)."]}